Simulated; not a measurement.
{"formula": "Ba2(O2)F6", "space_group": "P-1", "property": "dielectric response", "method": {"name": "r²SCAN finite displacements for the vibrations and the Born charges, by forces and Berry phases, and HSE06 perturbation theory for the electronic permittivity, at 0 K, in its magnetic order", "program": "dft", "known_error": "In our tests of this method on magnetic insulators in which HSE06 gave a value, most of them with a U, the electronic permittivity was typically 5% from the measured one (12 crystals, whose mean errors reached 10%), and the static one typically 7% (15, many measured at room temperature, whose mean errors reached 21%)."}, "notes": ["Perturbation theory here doesn't take r²SCAN with spin, so the electronic permittivity is HSE06's, on the same structure.", "The indices and the reflectance, at normal incidence, hold well below the gap and above the vibrations, and the polarisability is by Clausius and Mossotti's relation. A single permittivity is a mean over directions, and the single index and the reflectance follow from the mean electronic permittivity. The principal indices are listed lowest first, and the birefringence is their spread.", "Tensors have x along a and y in the plane of a and b, and a Born tensor is that of the atom at its site's listed position, with a row for each direction of the field. An element's sites are numbered in the structure's order.", "The listed frequencies are harmonic, at Γ and transverse, with each degenerate set given once. Stability away from Γ wasn't calculated.", "The remaining notes are on the crystal's structure and ground state.", "Where the moments lie on non-metals, the gap in r²SCAN can be far narrower than a hybrid functional's.", "r²SCAN can choose the wrong magnetic order, or give one to a crystal that really has none."], "caution": "Some of these results are doubtful; see the notes after them.", "structure": {"cell": {"a": 4.629, "b": 5.066, "c": 8.08, "alpha": 72.51, "beta": 73.48, "gamma": 89.37}, "sites": [["Ba", "2i", 0.1741, 0.1384, 0.1512], ["O", "2i", 0.4969, 0.5117, 0.5693], ["F", "2i", 0.0119, 0.1971, 0.489], ["F", "2i", 0.2345, 0.6777, 0.0337], ["F", "2i", 0.3559, 0.1521, 0.7829]], "relaxed_in": "r²SCAN", "starting_structure": "a calculated one from the Alexandria database"}, "values": {"static_permittivity": 11.8, "electronic_permittivity": 3.11, "ionic_permittivity": 8.66, "refractive_index": 1.76, "principal_refractive_indices": [1.442, 1.544, 2.209], "birefringence": 0.766, "reflectance_below_the_gap": 0.077, "electronic_polarisability_Å3_per_formula_unit": 17.0, "static_permittivity_tensor": [[6.87, 0.17, -0.07], [0.17, 9.3, -6.54], [-0.07, -6.54, 19.2]], "electronic_permittivity_tensor": [[2.11, 0.12, -0.04], [0.12, 3.22, -1.19], [-0.04, -1.19, 4.02]], "born_charges_e": [{"site": "Ba", "mean": 2.74, "tensor": [[2.6, 0, 0], [0, 2.55, -0.37], [0, -0.28, 3.08]]}, {"site": "O", "mean": 0.72, "tensor": [[0.3, 0.04, -0.01], [0.11, 0.7, -0.54], [-0.1, -0.82, 1.16]]}, {"site": "F1", "mean": -0.57, "tensor": [[-0.49, -0.03, 0.01], [-0.05, -0.39, -0.06], [0, -0.05, -0.84]]}, {"site": "F2", "mean": -1.55, "tensor": [[-1.29, -0.01, 0], [-0.01, -1.8, 0.52], [0, 0.51, -1.55]]}, {"site": "F3", "mean": -1.35, "tensor": [[-1.12, 0.01, 0.01], [-0.06, -1.05, 0.45], [0.11, 0.64, -1.86]]}], "infrared_active_frequencies_cm-1": [70, 84, 109, 134, 142, 157, 169, 183, 208, 214, 227, 331], "permittivity_that_each_adds": [0.1, 0.17, 0.02, 2.01, 2.97, 0.46, 1.21, 0.2, 1.03, 0.26, 0.18, 0.05], "other_optical_frequencies_cm-1": [79, 93, 98, 101, 109, 130, 180, 186, 204, 229, 235, 295, 428, 438, 1730], "highest_polar_longitudinal_frequency_cm-1": 358}, "ground_state": {"method": "r²SCAN", "program": "dft", "energy_above_hull_meV_per_atom": 71, "magnetic_order": "antiferromagnetic"}, "notes_on_the_results": {"notes": ["Of the 8.66 that the ions add to the mean permittivity, 2.97 comes from the vibration at 142 cm⁻¹ (kinetic energy 69% F, 16% Ba and 15% O), 2.01 from that at 134 cm⁻¹ (53% F and 43% O) and 1.21 from that at 169 cm⁻¹ (81% F and 19% Ba). The lowest vibration that adds 0.1 or more is at 70 cm⁻¹ (46% F, 40% O and 14% Ba), and adds 0.10. The polar vibrations' mean frequency, weighted by what each adds and taken over inverse squares, is 146 cm⁻¹.", "The lowest optical vibration's kinetic energy is 46% F, 40% O and 14% Ba, and the highest one's 100% O.", "Where the gap without exact exchange is narrow or closed, as it is here, HSE06's electronic permittivity can be far off.", "The structure's symmetry forbids piezoelectricity.", "For comparison, the crystal was relaxed again and calculated wholly in PBEsol. Its volume there is 5.6% smaller. Its gap on the k-mesh is then 0.75 eV. That gives a mean electronic permittivity of 5.26 and no firm static one, with the lowest vibration at 33 cm⁻¹. That relaxation, and any run in PBEsol with phonons or Berry phases, count in this record's times, but not in its values.", "The remaining notes are on the crystal's structure and ground state.", "The crystal's relaxation began in space group C2/m with 10 atoms in the primitive cell, and didn't keep that symmetry."]}, "run_times": {"this_property": ["r²SCAN finite-difference Γ-point phonons with their ground state (20 atoms, 72 k-points, spin-polarised): 12 min on 16 vCPUs (Intel Xeon).", "r²SCAN single point with Berry-phase polarisation, 31 runs (20 atoms, 180 k-points, spin-polarised): 29 s to 2.2 min each on 16 vCPUs, summing to 42 min.", "HSE06 single point (20 atoms, 36 k-points, spin-polarised): 68 s on 16 vCPUs (Intel Xeon).", "HSE06 DFPT permittivity and Born charges with their ground state (20 atoms, 36 k-points, further k-points of its own for the field's response, spin-polarised): 12 min on 32 vCPUs (Intel Xeon).", "PBEsol single point, 2 runs: 19 s (20 atoms, 36 k-points, spin-polarised) and 23 s (10 atoms, 280 k-points) on 4 vCPUs (Intel Xeon).", "PBEsol relaxation, 4 runs (20 atoms): from 5 s (72 k-points, 2 steps) to 60 s (72 k-points, spin-polarised, 15 steps) on 16 vCPUs, summing to 2.1 min.", "PBEsol single point with band energies (10 atoms, 144 k-points, bands at 427 k-points): 9 s on 16 vCPUs (Intel Xeon).", "PBEsol single point with band energies, 2 runs (10 atoms, 144 k-points): 17 s (bands at 59 k-points) and 17 s (bands at 15 k-points) on 4 vCPUs (Intel Xeon).", "PBEsol DFPT Γ-point phonons, permittivity and Born charges with their ground state (10 atoms, 144 k-points, 384-point k-mesh for the density and further k-points of its own for the field's response): 94 s on 16 vCPUs (Intel Xeon).", "PBEsol DFPT Γ-point phonons with their ground state (10 atoms, 540 k-points): 77 s on 16 vCPUs (Intel Xeon).", "Together these used 23 vCPU-hours."]}}